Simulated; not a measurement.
{"formula": "Ba2MgSb2", "space_group": "Cmc2_1", "property": "large polarons", "method": {"name": "r²SCAN+rVV10, by Fröhlich's model and Feynman's solution of it, from the band masses, the Born charges and the vibrations at Γ, with the response to a field in r²SCAN", "program": "dft", "known_error": "In our tests on six simple semiconductors and halides, the electrons' coupling lay within 20% of the value that follows from measurements in five (listed by Devreese, arXiv:cond-mat/0004497) and was half of it in CuCl (whose measured phonon we took from memory), and holes, edges of d or f bands and compounds of Pb, Bi or Po weren't tested."}, "notes": ["Spin–orbit coupling is left out. Where an edge is made of the levels of Sb, other than s levels, it can change that carrier's mass severalfold, and the other values change with the mass.", "Masses are in electron masses, at the polar phonons' energy from each band edge, and α is the Fröhlich coupling. The model leaves out short-range forces, which can trap a carrier whatever its α.", "Here k is in the reciprocal vectors of the cell that is given.", "The remaining notes are on the crystal's structure and ground state.", "Without spin–orbit coupling, a narrow gap in r²SCAN+rVV10 of a compound of Sb, Te, Hg or Tl can be too wide as well as too narrow.", "With spin–orbit coupling a gap in r²SCAN+rVV10 is usually too narrow, so it needn't be nearer the real one than the gap without."], "caution": "Some of these results are doubtful; see the notes after them.", "structure": {"cell": {"a": 4.901, "b": 18.34, "c": 8.477}, "sites": [["Ba", "4a", 0, 0.0351, 0], ["Ba", "4a", 0, 0.2049, 0.3244], ["Mg", "4a", 0, 0.408, 0.1448], ["Sb", "4a", 0, 0.1673, 0.7211], ["Sb", "4a", 0, 0.4393, 0.7956]], "relaxed_in": "r²SCAN+rVV10", "starting_structure": "a calculated one from the Open Quantum Materials Database"}, "values": {"electron_frohlich_coupling": 0.853, "electron_polaron_binding_meV": 16, "electron_polaron_mass_m_e": 0.42, "hole_frohlich_coupling": 0.913, "hole_polaron_binding_meV": 17, "hole_polaron_mass_m_e": 0.5, "mean_longitudinal_polar_phonon_meV": 19}, "ground_state": {"method": "r²SCAN+rVV10", "program": "dft", "energy_above_hull_meV_per_atom": 5, "magnetic_order": "none"}, "notes_on_the_results": {"notes": ["ε∞ is 8.66 and ε₀ is 14.8, and 1/ε∞ − 1/ε₀, as a mean over directions, is 0.0482. The longitudinal polar modes that screen most lie between 13 and 30 meV.", "Electrons, at the zone-boundary point k = (0, 1, 0): the conductivity mass is 0.36, and α uses ⟨√m⟩² = 0.41. Summed over the polar modes, α is 0.85, and with a mean phonon of 19 meV the length √(ħ/2mω) is 22.3 Å. The polaron is bound by 16.0 meV, and its mass is 0.42. With the band's anisotropy, the coupling is taken to add to the polaron's mass as α = 0.99 would in a round band. By direction and band, the masses run from about 0.18 to 0.79 or more, so one mass stands for them only roughly.", "Holes, at Γ: the conductivity mass is 0.41, and α uses ⟨√m⟩² = 0.47. Summed over the polar modes, α is 0.91, and with a mean phonon of 19 meV the length √(ħ/2mω) is 20.8 Å. The polaron is bound by 17.2 meV, and its mass is 0.50. With the band's anisotropy, the coupling is taken to add to the polaron's mass as α = 1.08 would in a round band. By direction and band, the masses run from about 0.20 to 0.95 or more, so one mass stands for them only roughly.", "With so narrow a calculated gap, ε∞ and a light band's mass can be far off, and the polarons' values with them.", "The remaining notes are on the crystal's structure and ground state.", "The crystal lies 5 meV per atom above another structure of this formula, one built by analogy with a form of Ba₂ZnSb₂, in space group Ibam."]}, "run_times": {"this_property": ["r²SCAN+rVV10 finite-difference Γ-point phonons with their ground state (10 atoms, 60 k-points): 2.6 min on 16 vCPUs (Intel Xeon).", "r²SCAN DFPT permittivity and Born charges with their ground state (10 atoms, 60 k-points, 225-point k-mesh for the density and further k-points of its own for the field's response): 85 s on 16 vCPUs (Intel Xeon).", "r²SCAN+rVV10 single point with band energies, 2 runs (10 atoms, 60 k-points, bands at 56 k-points): 18 to 22 s each on 16 vCPUs (Intel Xeon).", "r²SCAN+rVV10 single point with band energies, 2 runs (10 atoms, 60 k-points): 19 s (bands at 8 k-points) and 23 s (bands at 11 k-points) on 4 vCPUs (Intel Xeon).", "Together these used 78 vCPU-minutes."]}}